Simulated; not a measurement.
{"formula": "Tl2AgNp2Se6", "space_group": "P-1", "property": "band gap", "method": {"name": "HSE06, without phonons or spin–orbit coupling", "program": "dft", "known_error": "We have no test on such magnets, and in our tests on four magnetic dioxides of actinides HSE06 missed the measured gap by 0.3 eV on average."}, "notes": ["Spin–orbit coupling, which is left out, may narrow or close this gap.", "In our tests on 202 insulators with thallium, it took 0.15 eV off the gap in the median, and up to 1.0.", "HSE06's band edges were sought on its k-mesh, at points where the ground state's bands lie at or near their edges, and where its own levels pointed to a narrower gap. So a place that symmetry doesn't fix is usually taken from those bands, and is only rough.", "HSE06 with spin–orbit coupling isn't set up here for magnets.", "Coordinates of k are in the reciprocal axes of the conventional cell.", "The remaining notes are on the crystal's structure and ground state.", "A partly filled 5f shell has several states in r²SCAN, and a calculation can end in one that is up to 0.1 eV per atom above the lowest, with another gap and another ranking of the magnetic orders. An order of the 5f electrons can distort a crystal far more here than it really does: in our tests it strained a cubic one by 3.5%.", "The ground state's moments on neptunium are the spins alone, without the orbital moments that spin–orbit coupling brings. The real moments on neptunium, and their order, may be quite different, or they may vanish.", "r²SCAN+rVV10 can give a metal moments that are too large, or that the real one lacks, and can choose the wrong order."], "caution": "The crystal's structure or ground state is in some doubt; see the notes after the results.", "values": {"band_gap_eV": 0.22, "gap_type": "indirect", "valence_top_at": "near k = (0.08, 0.2, −0.31)", "conduction_bottom_at": "near k = (0.18, 0.29, 0.32)", "least_direct_gap_eV": 0.43, "least_direct_gap_at": "near k = (0.3, 0.33, −0.37)", "band_gap_with_spin_orbit_eV": null}, "structure": {"cell": {"a": 6.965, "b": 6.995, "c": 7.977, "alpha": 73.21, "beta": 80.91, "gamma": 62}, "sites": [["Tl", "2i", 0.3275, 0.8373, 0.4964], ["Ag", "1a", 0, 0, 0], ["Np", "2i", 0.3342, 0.332, 0.001], ["Se", "2i", 0.0105, 0.7348, 0.8048], ["Se", "2i", 0.3379, 0.0646, 0.7948], ["Se", "2i", 0.3568, 0.564, 0.2251]], "relaxed_in": "r²SCAN+rVV10", "starting_structure": "a calculated one from the Alexandria database"}, "ground_state": {"method": "r²SCAN+rVV10", "program": "dft", "energy_above_hull_meV_per_atom": 94, "band_gap_eV": 0.0, "band_gap_with_spin_orbit_eV": 0.0, "magnetic_order": "antiferromagnetic"}, "notes_on_the_results": {"notes": ["The remaining notes are on the crystal's structure and ground state.", "The crystal's relaxation began in space group C2/m with 11 atoms in the primitive cell, and didn't keep that symmetry.", "The pattern of the opposed spins is in doubt, since the order that was lowest in rougher runs seems to lack a change of structure by which the ground state gained.", "Against the structure on which the magnetic orders were first compared, the lowest one's relaxation strains the crystal by up to 3.0% and shifts atoms by up to 0.15 Å.", "The ground state's Fermi level lies about 0.2 eV below a gap of about 0.8 eV, with 1 hole between them for every 11 atoms. r²SCAN puts the filled 5f levels of neptunium too high and the empty ones too low, which can close a gap."]}, "run_times": {"this_property": ["HSE06 single point with band energies, 5 runs (11 atoms, 48 k-points, spin-polarised): from 23 min (bands at 15 k-points) to 54 min (bands at 10 k-points) on 32 vCPUs (Intel Xeon), summing to 2.7 h.", "PBEsol+U single point, 2 runs (11 atoms, 12 k-points, spin-polarised): 61 s to 5.6 min each on 4 vCPUs (Intel Xeon).", "PBEsol+U search for the lowest filling of the orbitals (11 atoms, 12 k-points, spin-polarised, light settings): 9.7 min on 4 vCPUs (Intel Xeon).", "Together these used 86 vCPU-hours."]}}